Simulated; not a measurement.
{"formula": "RbSrZnCl5", "space_group": "C2/c", "property": "spin–orbit splittings at the band edges", "method": {"name": "r²SCAN with spin–orbit coupling", "program": "dft", "known_error": "In our tests on 11 semiconductors with no atom heavier than tellurium, r²SCAN's split-off energies were typically 5% under the measured ones (in Carrier and Wei, arXiv:cond-mat/0403409), while its gaps are usually too narrow, and its spin splittings have had only one test against measurement (Sakano et al., arXiv:1205.3005)."}, "notes": ["The bands, and so the gap, were made self-consistent with spin–orbit coupling, with no atom moved.", "The crystal has an inversion, which with time reversal keeps every level twofold, so no band's spins are split.", "The remaining notes are on the crystal's structure and ground state.", "The gap of a halide in r²SCAN+rVV10 is typically 25 to 35% too narrow, by our tests."], "values": {"r²SCAN_gap_without_the_coupling_eV": 5.37, "r²SCAN_gap_with_the_coupling_eV": 5.35, "valence_top_at": "Γ", "conduction_bottom_at": "Γ", "valence_spin_splitting_meV": 0, "valence_spin_splitting_coefficient_α_eV_Å": 0, "conduction_spin_splitting_meV": 0, "conduction_spin_splitting_coefficient_α_eV_Å": 0}, "structure": {"cell": {"a": 9.032, "b": 12.286, "c": 9.808, "beta": 112.86}, "sites": [["Rb", "4e", 0, 0.3556, 0.25], ["Sr", "4a", 0, 0, 0], ["Zn", "4e", 0, 0.6852, 0.25], ["Cl", "4e", 0, 0.1021, 0.25], ["Cl", "8f", 0.1232, 0.2109, 0.6344], ["Cl", "8f", 0.17, 0.423, 0.9341]], "relaxed_in": "r²SCAN+rVV10", "starting_structure": "a calculated one from the Alexandria database"}, "ground_state": {"method": "r²SCAN+rVV10", "program": "dft", "energy_above_hull_meV_per_atom": 56, "magnetic_order": "none"}, "notes_on_the_results": {"notes": ["Without the coupling, neither edge is a threefold level that lies clear of the other bands, so no split-off energy is given."]}, "run_times": {"this_property": ["r²SCAN single point (16 atoms, 3×3×3 k-mesh): 15 s on 4 vCPUs (Intel Xeon).", "r²SCAN single point (16 atoms, 84 k-points): 13 s on 16 vCPUs (Intel Xeon).", "r²SCAN single point with band energies (16 atoms, 3×3×3 k-mesh, bands at 55 k-points): 14 s on 16 vCPUs (Intel Xeon).", "r²SCAN single point with band energies (16 atoms, 3×3×3 k-mesh, bands at 5 k-points): 14 s on 4 vCPUs (Intel Xeon).", "r²SCAN+SOC single point with band energies (16 atoms, 3×3×3 k-mesh, with a search for the band edges over many further k-points): 20 s on 16 vCPUs (Intel Xeon).", "Together these used 14 vCPU-minutes."]}}